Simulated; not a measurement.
{"formula": "Sr3Fe2RhO9", "space_group": "P-3m1", "property": "magnetocrystalline anisotropy and orbital moments", "method": {"name": "r²SCAN with spin–orbit coupling, by second variation with a local stand-in for r²SCAN's exchange–correlation kernel in the spins' response", "program": "dft", "known_error": "On insulators with first-row d³ or high-spin d⁵ ions in our tests, it missed the measured anisotropy by up to 0.35 meV per magnetic atom."}, "notes": ["The finest k-mesh has 1,152 points, with 198 empty bands and a smearing of 0.1 eV.", "In the calculated order, spins are opposed in all of the Fe–Fe pairs at 3.81 Å and in none of the Fe–Rh pairs at 3.99 Å. The real crystal's pattern can be another.", "An element's sites are numbered as they come in the structure.", "The remaining notes are on the crystal's structure and ground state.", "r²SCAN+U can choose the wrong magnetic order, or give one to a crystal that really has none."], "caution": "Some of these results are doubtful; see the notes after them.", "structure": {"cell": {"a": 5.558, "c": 6.814}, "sites": [["Sr", "1a", 0, 0, 0], ["Sr", "2d", "1/3", "2/3", 0.3305], ["Fe", "2d", "1/3", "2/3", 0.8491], ["Rh", "1b", 0, 0, 0.5], ["O", "3e", 0.5, 0, 0], ["O", "6i", 0.1639, 0.8361, 0.6618]], "relaxed_in": "r²SCAN+U (U = 2.5 eV on Fe)", "starting_structure": "a calculated one from the Alexandria database"}, "values": {"anisotropy_constant_MJ_per_m3": null}, "ground_state": {"method": "r²SCAN+U", "program": "dft", "energy_above_hull_meV_per_atom": 13, "magnetic_order": "antiferromagnetic"}, "notes_on_the_results": {"notes": ["None of the figures below is given as a value, since r²SCAN loses the gap that the crystal has in its ground state.", "Spin–orbit coupling is added to the collinear state by second variation. In r²SCAN the spin moments within atomic spheres are Fe ±3.58, Rh ±1.27, O2 ±0.23 μB. This calculation leaves out the U, so its moments and gap differ from the ground state's. The magnetic atoms are taken to be those of Fe and Rh.", "The spins come out lying in the plane at right angles to c. Along c they cost 0.145 meV per magnetic atom more, so K = −0.381 MJ/m³, to within about 0.174 from the k-points and their smearing.", "Orbital moments within atomic spheres, in second variation, with the spins along c and then along a, and positive where parallel to the atom's spin: Fe 0.014 and 0.015; Rh 0.030 and 0.043; O2 0.005 and 0.005 μB.", "The remaining notes are on the crystal's structure and ground state.", "Against the structure on which the magnetic orders were first compared, the lowest one's relaxation shifts atoms by up to 0.07 Å.", "The crystal has moments on Rh, which has no U, and in our tests on such compounds so narrow a gap in r²SCAN+U was typically a seventh of HSE06's.", "The ground state leaves out spin–orbit coupling, which is strong on Rh, and can change or remove the moments, and with them the order and any gap."]}, "run_times": {"this_property": ["r²SCAN single point with force-theorem magnetic anisotropy, 3 runs (30 atoms, spin-polarised): from 42 s (50 k-points) to 4.6 min (144 k-points, 1,152-point k-mesh for the non-self-consistent bands) on 16 vCPUs (AMD EPYC), summing to 6.5 min.", "pymatgen, Ewald sums of magnetic dipoles: 1 s on 4 vCPUs (AMD EPYC).", "Together these used 1.7 vCPU-hours."]}}